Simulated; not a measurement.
{"formula": "Li2PbHgF8", "space_group": "C2/m", "property": "spin–orbit splittings at the band edges", "method": {"name": "r²SCAN with spin–orbit coupling", "program": "dft", "known_error": "In our tests on 11 semiconductors with no atom heavier than tellurium, r²SCAN's split-off energies were typically 5% under the measured ones (in Carrier and Wei, arXiv:cond-mat/0403409), while its gaps are usually too narrow, and its spin splittings have had only one test against measurement (Sakano et al., arXiv:1205.3005)."}, "notes": ["The bands, and so the gap, were made self-consistent with spin–orbit coupling, with no atom moved.", "The crystal has an inversion, which with time reversal keeps every level twofold, so no band's spins are split.", "Coordinates of k are in the reciprocal axes of the conventional cell.", "The remaining notes are on the crystal's structure and ground state.", "The gap of a halide in r²SCAN is typically 25 to 35% too narrow, by our tests."], "structure": {"cell": {"a": 6.743, "b": 6.526, "c": 7.213, "beta": 93}, "sites": [["Li", "4i", 0.4834, 0, 0.2803], ["Pb", "2a", 0, 0, 0], ["Hg", "2c", 0, 0, 0.5], ["F", "4i", 0.3012, 0, 0.0147], ["F", "4i", 0.3105, 0, 0.4979], ["F", "8j", 0.0059, 0.2137, 0.2192]], "relaxed_in": "r²SCAN", "starting_structure": "a calculated one from the Alexandria database"}, "values": {"r²SCAN_gap_without_the_coupling_eV": 2.39, "r²SCAN_gap_with_the_coupling_eV": 2.32, "valence_top_at": "near k = (0.49, 0.12, 0.47)", "conduction_bottom_at": "Γ", "valence_spin_splitting_meV": 0, "valence_spin_splitting_coefficient_α_eV_Å": 0, "conduction_spin_splitting_meV": 0, "conduction_spin_splitting_coefficient_α_eV_Å": 0}, "ground_state": {"method": "r²SCAN", "program": "dft", "energy_above_hull_meV_per_atom": 58, "magnetic_order": "none"}, "notes_on_the_results": {"notes": ["Without the coupling, neither edge is a threefold level that lies clear of the other bands, so no split-off energy is given."]}, "run_times": {"this_property": ["r²SCAN+SOC single point with band energies (12 atoms, 64 k-points, with a search for the band edges over many further k-points): 11 s on 16 vCPUs (Intel Xeon)."]}}